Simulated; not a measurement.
{"formula": "SrCa8As6", "space_group": "R-3", "property": "point defect", "of": {"defect": "interstitial Ca"}, "method": {"name": "r²SCAN+rVV10 supercell at one k-point, searched from several starting structures in PBEsol, corrected for its size, and set against HSE06's band edges", "program": "VASP 6.6.1, with our DFT code for the band edges and the permittivity, and pydefect 0.10.1 for the correction"}, "notes": ["Charges from +2 to 0 were calculated, in a supercell of 60 atoms whose images lie 12.0 Å apart. There, at one mean-value k-point, away from Γ, VASP relaxed six defect structures with PBEsol, and then, with r²SCAN+rVV10, the best at each charge that the defect held. A relaxation stops, often at its first step in the second functional, once it is predicted to gain under 4 meV more in the first or 8 meV in the second, and that gain is counted. One that runs out of steps may have up to 50 meV left. The size correction (after Kumagai and Oba) uses a static permittivity of 12.7 to 16.7 by axis.", "Only its likeliest places were calculated, so a lower one may have been missed. Only the nearest neighbours are listed, so longer bonds may be left out.", "The remaining notes are on the crystal's structure and ground state.", "The gap in r²SCAN+rVV10 is typically 20 to 30% too narrow, by our tests."], "caution": "Some of these results are doubtful; see the notes after them.", "values": {"host_band_gap_eV": 2.05, "stable_charges": [2, 1, 0], "further_charges_may_be_stable": true, "transition_levels": [{"charges": "+2/+1", "above_valence_band_eV": 1.81, "below_conduction_band_eV": 0.24, "kind": "shallow donor"}, {"charges": "+1/0", "above_valence_band_eV": 1.99, "below_conduction_band_eV": 0.06, "kind": "shallow donor"}], "formation_energy_with_fermi_level_at_valence_band_top_eV": {"+2": -1.3, "+1": 0.51, "0": 2.5}, "formation_energy_with_fermi_level_in_mid_gap_eV": 0.75, "growth_for_these_energies": {"favours_the_defect": "most", "chemical_potentials_from_elements_at_0_K_eV": {"Ca": -0.46}, "in_equilibrium_with": ["the phases into which the crystal would decompose, in its place", "solid Ca₃As₂ from our own calculations", "solid Ca₅As₃ from the Materials Project"]}, "opposite_growth": {"chemical_potentials_from_elements_at_0_K_eV": {"Ca": -1.37}, "in_equilibrium_with": ["the phases into which the crystal would decompose, in its place", "solid Ca₃As₂ from our own calculations", "solid Ca₄As₃ from the Materials Project"], "adds_to_formation_energy_eV": 0.91}}, "structure": {"cell": {"a": 8.282, "c": 21.805}, "sites": [["Sr", "3a", 0, 0, 0], ["Ca", "6c", 0, 0, 0.333], ["Ca", "18f", 0.0006, 0.335, 0.7816], ["As", "18f", 0.0008, 0.3375, 0.9224]], "relaxed_in": "r²SCAN+rVV10", "starting_structure": "a calculated one from the Alexandria database"}, "ground_state": {"method": "r²SCAN+rVV10", "program": "our DFT code", "energy_above_hull_meV_per_atom": 20, "magnetic_order": "none"}, "notes_on_the_results": {"notes": ["Aligned by the mean electrostatic potential, HSE06's valence-band top lies 0.16 eV below r²SCAN+rVV10's, and its conduction-band bottom 0.19 eV above r²SCAN+rVV10's, whose gap is 1.69 eV with the supercell's settings. Unless it is said below, a deep level stays put while those edges move, so its depth changes by that edge's shift.", "The level (+2/+1) is shallow: no deeper state of its electron was found by a search that began in PBEsol, and a hydrogen-like model with a calculated band mass of 0.85 free-electron masses binds it by roughly 0.24 eV. The level (+1/0) is shallow: no deeper state of its electron was found by a search that began in PBEsol, and a hydrogen-like model with a calculated band mass of 0.85 free-electron masses binds it by roughly 0.059 eV.", "At a charge of +2, it has 6 As at 3.13 to 3.24 Å, 7 Ca at 3.23 to 3.58 Å and 1 Sr at 3.70 Å.", "These energies put the crystal 20 meV per atom above its competing phases of other formulas, which is within the functional's error, so it is taken as level with them, which narrows the chemical potentials' range or fixes them. From its element at 0 K, whatever else that would form, it costs 0.46 eV less.", "No run was made at a negative charge, since the search stops where PBEsol shows no level of the defect's own for more electrons, so such a state isn't ruled out.", "With the Fermi level less than 0.65 eV above the valence-band top its energy is below zero, so it would form until it had pushed the Fermi level back."], "on_the_method": {"known_error": "This sort of defect wasn't checked systematically, but donors' levels deeper than 0.1 eV were 0.4 eV from measured ones on average, and anion vacancies' 0.6 eV; formation energies were 0.5 eV off for Schottky and Frenkel pairs, nearly all in halides, and a like calculation of neutral oxygen vacancies was 0.8 eV off."}}, "run_times": {"this_property": ["Our DFT code, r²SCAN single point, 2 runs (15 atoms): 11 s (3×3×3 k-mesh) and 18 s (98 k-points) on 4 vCPUs (AMD EPYC).", "Our DFT code, r²SCAN single point with band energies, 2 runs (15 atoms, 3×3×3 k-mesh): 10 s (bands at 31 k-points) and 11 s (bands at 44 k-points) on 16 vCPUs (AMD EPYC).", "Our DFT code, r²SCAN single point with band energies (15 atoms, 3×3×3 k-mesh, bands at 7 k-points): 15 s on 4 vCPUs (AMD EPYC).", "Our DFT code, HSE06 single point with band energies (15 atoms, 3×3×3 k-mesh, bands at 4 k-points): 1.8 min on 16 vCPUs (AMD EPYC).", "Our DFT code, r²SCAN single point with band energies (15 atoms, 4×4×4 k-mesh, bands at 4 k-points): 9 s on 4 vCPUs (AMD EPYC).", "Our DFT code, r²SCAN DFPT Γ-point phonons, permittivity and Born charges with their ground state (15 atoms, 50 k-points, further k-points of its own for the field's response): 70 s on 16 vCPUs (Intel Xeon).", "pydefect, finite-size charge corrections, 5 runs: 2 to 4 s each on 4 vCPUs, summing to 13 s.", "Its runs, timed or not, include those on the perfect crystal, and any on an element, but not those behind its hull of competing phases."]}}